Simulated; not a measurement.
{"formula": "TlUSeS2", "space_group": "Pmmn", "property": "refractive index and optical absorption", "method": {"name": "r²SCAN+rVV10 by independent particles, moved to HSE06's gap, without excitons, local fields, phonons or spin–orbit coupling", "program": "dft", "known_error": "In our test on PbTe, whose gap spin–orbit coupling nearly closes, this method falsely made it a solar cell of 28% efficiency."}, "notes": ["Spin–orbit coupling, which is left out, splits a partly filled f shell, and may change the gap and this spectrum markedly.", "The onsets share the error of HSE06's gap. We have no test on such magnets, and in our tests on four magnetic dioxides of actinides HSE06 missed the measured gap by 0.3 eV on average.", "Coordinates of k are in the reciprocal axes of the conventional cell.", "The remaining notes are on the crystal's structure and ground state.", "A partly filled 5f shell has several states in r²SCAN, and a calculation can end in one that is up to 0.1 eV per atom above the lowest, with another gap and another ranking of the magnetic orders.", "The ground state's moments on uranium are the spins alone, without the orbital moments that spin–orbit coupling brings. The real moments on uranium, and their order, may be quite different, or they may vanish.", "r²SCAN puts the filled 5f levels of uranium too high and the empty ones too low, so the real gap may be much wider than r²SCAN's.", "With spin–orbit coupling a gap in r²SCAN+rVV10 is usually too narrow, so it needn't be nearer the real one than the gap without.", "r²SCAN+rVV10 can choose the wrong magnetic order, or give one to a crystal that really has none."], "caution": "Some of these results are doubtful; see the notes after them.", "structure": {"origin_choice": 2, "cell": {"a": 4.192, "b": 6.592, "c": 9.479}, "sites": [["Tl", "2a", 0.25, 0.25, 0.1202], ["U", "2b", 0.25, 0.75, 0.395], ["Se", "2b", 0.25, 0.75, 0.1139], ["S", "4e", 0.25, 0.5027, 0.6338]], "relaxed_in": "r²SCAN+rVV10", "starting_structure": "a calculated one from the Alexandria database"}, "values": {"refractive_index_at_long_wavelengths": 3.85, "electronic_permittivity": 14.8, "refractive_index_at_589_nm": 3.6, "refractive_index_at_589_nm_by_polarisation": {"along a": 3.79, "along b": 3.3, "along c": 3.69}, "birefringence_at_long_wavelengths": 0.574, "birefringence_at_589_nm": 0.488, "abbe_number": null, "onset_of_direct_absorption_at_1_per_μm_eV": 0.53, "onset_above_band_gap_eV": 0.0, "onset_of_direct_absorption_at_10_per_μm_eV": 1.34, "direct_absorption_at_589_nm_per_μm": 27, "efficiency_of_an_ideal_solar_cell_0.5_μm_thick_by_direct_absorption_percent": 16.3}, "ground_state": {"method": "r²SCAN+rVV10", "program": "dft", "energy_above_hull_meV_per_atom": 54, "magnetic_order": "ferromagnetic", "kind_of_order_is_decided_in_this_method": false}, "notes_on_the_results": {"notes": ["Spin–orbit coupling takes much of r²SCAN+rVV10's gap, so this spectrum, which lacks it, may be far from the real one.", "Every transition is moved up by 0.32 eV, which makes the least direct gap 0.53 eV, as in HSE06. That is also its band gap.", "The transition across r²SCAN+rVV10's least direct gap, at a point near k = (0.42, 0.45, 0), is weak: its Kane energy 2|p|²/m is 0.14 eV, as a mean over polarisations (0.11 along a, 0.08 along b and 0.23 along c). That is summed over the 2 transitions within about 0.03 eV of the lowest. The first transition at that point whose mean Kane energy is 1 eV or more lies 2.61 eV higher.", "The polarisations' onsets lie close together: their spread, from where one reaches 1 per μm to where all do, is 0.02 eV.", "Up to 8 eV, the mean ε₂, smoothed by 0.1 eV, has peaks of 8.6 at 0.7 eV, 10 at 2.5 eV, 8.0 at 4.3 eV and 9.4 at 5.5 eV.", "Light of 589 nm lies above the direct gap, so the index there is the real part of a complex one, which we haven't tested and which can change fast with the wavelength. The mean index doesn't rise from 656 nm to 486, where it is 3.60 and 3.15, so it has no Abbe number.", "Sunlight (AM1.5G) offers 65.6 mA/cm² above the band gap of 0.53 eV, of which a film 500 nm thick on a mirror, with no reflection at its front, absorbs 65.3. With only the radiative loss of a perfect absorber with that gap, a film's efficiency would be 16.3%. That is as uncertain as the absorption near the edge.", "The shift exceeds the gap that it corrects, so the strength of the absorption near the edge is uncertain. Where that absorption is strong, the index is uncertain too, even at long wavelengths. In a magnet one shift for all transitions is crude, and those within an ion's own shell, which colour many such crystals, are missing. With Tl and uranium, spin–orbit coupling could lower the edge by anything from almost nothing to about 1.2 eV, and no value from this spectrum is corrected for that. If p, d or f levels of Tl and uranium form a band edge, spin–orbit coupling mixes them, which can brighten a weak or forbidden transition, though not one that parity forbids. r²SCAN+rVV10 misplaces the f levels of uranium, so the transitions from or to them are unreliable.", "The remaining notes are on the crystal's structure and ground state.", "The crystal's relaxation moved far from the starting structure.", "The crystal's relaxation began in space group P2_1/m with 10 atoms in the primitive cell, and ended within 0.03 Å of the higher symmetry of space group Pmmn.", "The crystal's strongest bonds, judged by their lengths, formed layers before its relaxation, and now form a three-dimensional network.", "The magnetic order is undecided, since the lowest states are too close to rank with confidence."]}, "run_times": {"this_property": ["HSE06 single point with band energies, 3 runs (10 atoms, 32 k-points, spin-polarised): from 7.8 min to 9.8 min (both of those: bands at 12 k-points) on 16 vCPUs (Intel Xeon), summing to 25 min.", "PBEsol+U single point, 2 runs (10 atoms, 12 k-points, spin-polarised): 18 to 49 s each on 4 vCPUs (Intel Xeon).", "PBEsol+U search for the lowest filling of the orbitals (10 atoms, 12 k-points, spin-polarised, light settings): 24 s on 4 vCPUs (Intel Xeon).", "r²SCAN+rVV10 single point with independent-particle optics, 2 runs (10 atoms, 144 k-points, spin-polarised): 71 s (1 k-point for the optics, 38 empty bands) and 12 min (72 empty bands, k·p interpolation between the k-points) on 16 vCPUs (Intel Xeon).", "Together these used 10 vCPU-hours."]}}